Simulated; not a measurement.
{"formula": "Tl5I4Br", "space_group": "Immm", "property": "relaxed structure and formation energy", "method": {"name": "r²SCAN+rVV10", "program": "our DFT code"}, "notes": ["A learned potential took the relaxation's first steps, and DFT finished it. No distortion of lower symmetry was looked for, except any that an order of spins or orbitals brings, so the crystal may be unstable against one.", "The values with spin–orbit coupling rest on a further run, with no atom moved. All the others leave it out. In our tests on six compounds, our DFT code and VASP differed by 0.01 eV per atom on average in the coupling's effect on the formation energy.", "The hull is built from a list of measured and predicted phases of these elements, in the same method. Most of those were relaxed by a learned potential and then loosely by DFT, which in a few left the potential's cell as it was.", "Without spin–orbit coupling, which lowers free atoms of Tl, Pb, Bi and Po, the cohesive energy is too high.", "A label such as Tl1 counts that element's sites, in the structure's order.", "The formation energy is relative to hcp Tl, solid I₂ and solid Br₂.", "Our list of phases has no other structure of this formula, so none was compared.", "Without spin–orbit coupling, the gap in r²SCAN+rVV10 of a halide of Tl or Pb is typically about 10% too narrow.", "With spin–orbit coupling a gap in r²SCAN+rVV10 is usually too narrow, so it needn't be nearer the real one than the gap without."], "values": {"formation_energy_eV_per_atom": -0.743, "energy_above_hull_meV_per_atom": 27, "cohesive_energy_eV_per_atom": 2.65, "band_gap_eV": 2.22, "gap_is_direct": true, "least_direct_gap_eV": 2.22, "density_g_per_cm3": 6.56, "volume_Å3_per_atom": 40.73, "magnetic_order": "none", "formation_energy_with_spin_orbit_eV_per_atom": -0.66, "band_gap_with_spin_orbit_eV": 1.89, "least_direct_gap_with_spin_orbit_eV": 1.89, "dimensions_of_bonding": 3, "is_polar": false, "nearest_neighbours_Å": {"Tl–Br": 3.3, "Tl–I": 3.45}, "neighbours": {"Tl1": "2 Br at 3.44 Å and 4 I at 3.46 Å [TlBr₂I₄ octahedron]", "Tl2": "6 I (2 at 3.45 and 4 at 3.47 Å) [TlI₆ octahedron]", "Tl3": "2 Br at 3.30 Å and 4 I (2 at 3.45 and 2 at 3.49 Å) [TlBr₂I₄ octahedron, angles 87 to 95°]", "I1": "6 Tl (2 at 3.45, 2 at 3.46 and 2 at 3.47 Å)", "I2": "6 Tl (2 at 3.45, 2 at 3.47 and 2 at 3.49 Å)", "Br": "6 Tl (4 at 3.30 and 2 at 3.44 Å)"}, "lowest_mixture_of_other_formulas": [{"formula": "TlI", "space_group": "Cmcm", "share_of_atoms": 0.8, "formation_energy_eV_per_atom": -0.724, "structure_is_from": "the Materials Project"}, {"formula": "TlBr", "space_group": "Pm-3m", "share_of_atoms": 0.2, "formation_energy_eV_per_atom": -0.954, "structure_is_from": "the Materials Project"}], "energy_above_that_mixture_meV_per_atom": 27}, "structure": {"cell": {"a": 4.879, "b": 6.888, "c": 24.24}, "sites": [["Tl", "2a", 0, 0, 0], ["Tl", "4i", 0, 0, 0.2036], ["Tl", "4i", 0, 0, 0.4084], ["I", "4j", 0.5, 0, 0.1015], ["I", "4j", 0.5, 0, 0.3056], ["Br", "2d", 0.5, 0, 0.5]], "relaxed_in": "r²SCAN+rVV10", "before_relaxation": {"source": "a calculated one from the Alexandria database", "space_group": "Immm", "cell": {"a": 4.965, "b": 7.045, "c": 24.833}, "sites": [["Tl", "2a", 0, 0, 0], ["Tl", "4i", 0, 0, 0.2022], ["Tl", "4i", 0, 0, 0.4071], ["I", "4j", 0.5, 0, 0.1004], ["I", "4j", 0.5, 0, 0.304], ["Br", "2d", 0.5, 0, 0.5]]}}, "notes_on_the_results": {"notes": ["Through their 4 I and 2 Br, Tl1 and Tl3 each share edges with 12 Tl, and corners with 6 Tl (Tl–Br/I–Tl 172 to 180°). Through its 6 I, Tl2 shares edges with 12 Tl, and corners with 6 Tl (Tl–I–Tl 173 to 180°).", "The relaxed crystal is itself among the listed phases, one from Alexandria.", "No moments survive from a start with parallel spins.", "The band gap is direct, at the zone-boundary point k = (0.5, 0.5, 0). The conduction bands are as low at the zone-boundary point k = (0, 0.5, 0.5), to within 0.01 eV. Here k is in the reciprocal axes of the conventional cell."], "on_the_method": {"known_error": "On compounds with a large volume per atom in our tests, it missed measured formation enthalpies by 0.06 eV per atom and volumes by 1.7% on average. Its competing phases and elements may have used any of our builds. Put on one zero, their energies agreed within 0.13 meV per atom in nine of ten, but about one magnetic run in fifty ended in another state."}}, "run_times": {"relaxation_and_ground_state": ["The learned potential PET-MAD, first guess at the structure, which DFT may not use (10 atoms): 15 s on 4 vCPUs (AMD EPYC).", "Our DFT code, r²SCAN+rVV10 single point, 2 runs (10 atoms): 8 s (15 k-points) and 20 s (25 k-points, spin-polarised) on 4 vCPUs (Intel Xeon).", "Our DFT code, r²SCAN+rVV10 relaxation (10 atoms, 25 k-points, 6 steps): 26 s on 4 vCPUs (Intel Xeon).", "Our DFT code, r²SCAN+rVV10 relaxation (10 atoms, 96 k-points, 2 steps): 8 s on 16 vCPUs (Intel Xeon).", "Our DFT code, r²SCAN+rVV10 single point with band energies (10 atoms, 25 k-points, bands at 37 k-points): 7 s on 16 vCPUs (Intel Xeon).", "Our DFT code, r²SCAN+rVV10 single point with band energies (10 atoms, 25 k-points, bands at 15 k-points): 18 s on 4 vCPUs (Intel Xeon).", "Our DFT code, r²SCAN+rVV10+SOC single point with band energies, 2 runs (10 atoms, 15 k-points): 10 s (bands at 8 k-points) and 19 s (with a search for the band edges over many further k-points) on 16 vCPUs (Intel Xeon).", "Together these used 18 vCPU-minutes."]}}